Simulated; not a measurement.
{"formula": "ScPtCuAu", "space_group": "I-4m2", "property": "relaxed structure and formation energy", "method": {"name": "r²SCAN", "program": "dft", "known_error": "On alloys and other crystals with few anions or none in our tests, it missed measured formation enthalpies by 0.05 eV per atom and volumes by 1.5% on average. Its competing phases and elements may have used any of our builds. Put on one zero, their energies agreed within 0.13 meV per atom in nine of ten, but about one magnetic run in fifty ended in another state."}, "notes": ["A learned potential took the relaxation's first steps, and DFT finished it. No distortion of lower symmetry was looked for, except any that an order of spins or orbitals brings, so the crystal may be unstable against one.", "The values with spin–orbit coupling rest on a further run, with no atom moved. All the others leave it out.", "The hull is built from a list of measured and predicted phases of these elements, in the same method. Most of those were relaxed by a learned potential and then loosely by DFT, which in a few left the potential's cell as it was.", "In our tests the cohesive energies of 22 transition metals missed by 0.4 eV per atom on average, and a compound carries its elements' errors in proportion.", "The states at the Fermi level are averaged over about 0.1 eV.", "The formation energy is relative to hcp Sc (ferromagnetic in r²SCAN, unlike the real metal; the moments lower that metal by about 40 meV per Sc atom), fcc Pt, fcc Cu and fcc Au.", "Our list of phases has no other structure of this formula, so none was compared."], "values": {"formation_energy_eV_per_atom": -0.718, "energy_above_hull_meV_per_atom": 87, "cohesive_energy_eV_per_atom": 4.97, "band_gap_eV": 0.0, "states_at_fermi_level_per_eV_per_atom": 0.36, "unenhanced_sommerfeld_coefficient_mJ_per_K2_per_mol_of_atoms": 0.84, "density_g_per_cm3": 13.18, "volume_Å3_per_atom": 15.76, "magnetic_order": "none", "formation_energy_with_spin_orbit_eV_per_atom": -0.719, "band_gap_with_spin_orbit_eV": 0.0, "states_at_fermi_level_with_spin_orbit_per_eV_per_atom": 0.37, "dimensions_of_bonding": 3, "is_polar": false, "nearest_neighbours_Å": {"Pt–Cu": 2.81, "Sc–Au": 2.81, "Sc–Pt": 2.81}, "neighbours": {"Sc": "4 Pt at 2.81 Å, 4 Au at 2.81 Å and 4 Cu at 2.82 Å [cuboctahedron]", "Pt": "4 Sc at 2.81 Å, 4 Cu at 2.81 Å and 4 Au at 2.82 Å [cuboctahedron]", "Cu": "4 Pt at 2.81 Å, 4 Au at 2.81 Å and 4 Sc at 2.82 Å [cuboctahedron]", "Au": "4 Sc at 2.81 Å, 4 Cu at 2.81 Å and 4 Pt at 2.82 Å [cuboctahedron]"}, "shortest_distances_of_other_pairs_Å": {"Sc–Sc": 3.99, "Pt–Pt": 3.99, "Cu–Cu": 3.99, "Au–Au": 3.99}, "lowest_mixture_of_other_formulas": [{"formula": "ScPt2Cu", "space_group": "P4/mmm", "share_of_atoms": 0.5, "formation_energy_eV_per_atom": -0.954, "structure_is_from": "OQMD"}, {"formula": "ScAu2", "space_group": "I4/mmm", "share_of_atoms": 0.375, "formation_energy_eV_per_atom": -0.874, "structure_is_from": "the Materials Project"}, {"formula": "Cu", "share_of_atoms": 0.125}], "energy_above_that_mixture_meV_per_atom": 87}, "structure": {"cell": {"a": 3.986, "c": 7.934}, "sites": [["Sc", "2a", 0, 0, 0], ["Pt", "2c", 0, 0.5, 0.25], ["Cu", "2b", 0, 0, 0.5], ["Au", "2d", 0, 0.5, 0.75]], "relaxed_in": "r²SCAN", "before_relaxation": {"source": "a calculated one from the Alexandria database", "space_group": "I-4m2", "cell": {"a": 4.01, "c": 8.07}, "sites": [["Sc", "2a", 0, 0, 0], ["Pt", "2c", 0, 0.5, 0.25], ["Cu", "2b", 0, 0, 0.5], ["Au", "2d", 0, 0.5, 0.75]]}}, "notes_on_the_results": {"notes": ["No lower state came from starting with parallel or opposed spins."]}, "run_times": {"relaxation_and_ground_state": ["The learned potential PET-MAD, first guess at the structure, which DFT may not use (4 atoms): 14 s on 4 vCPUs (AMD EPYC).", "r²SCAN single point, 7 runs: from 8 s (4 atoms, 128 k-points, spin-polarised) to 20 s (8 atoms, 300 k-points, spin-polarised, light settings) on 4 vCPUs, summing to 80 s.", "r²SCAN single point (8 atoms, 300 k-points, spin-polarised, light settings): 9 s on 16 vCPUs (AMD EPYC).", "r²SCAN relaxation (4 atoms, 600 k-points, 5 steps): 16 s on 4 vCPUs (Intel Xeon).", "r²SCAN relaxation (4 atoms, 3,456 k-points, 4 steps): 18 s on 16 vCPUs (Intel Xeon).", "r²SCAN single point with band energies (4 atoms, 800 k-points, bands at 301 k-points): 17 s on 4 vCPUs (Intel Xeon).", "r²SCAN single point with density of states (4 atoms, 2,000 k-points): 11 s on 4 vCPUs (AMD EPYC).", "r²SCAN+SOC single point with density of states (4 atoms, 2,000 k-points): 14 s on 16 vCPUs (AMD EPYC).", "Together these used 20 vCPU-minutes."]}}